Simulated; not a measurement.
{"formula": "Ca2Al2O5", "space_group": "Ima2", "property": "point defect", "of": {"defect": "F on O's site", "site": ["O", "8c", 0.0104, 0.7477, 0.2447]}, "method": {"name": "HSE06 supercell at one k-point, with the atoms relaxed from where r²SCAN left them after a search in PBEsol, and corrected for its size, with r²SCAN's changes of energy in a larger supercell of 216 atoms", "program": "VASP 6.6.1, with our DFT code for the band gap and the permittivities, and pydefect 0.10.1 for the correction", "known_error": "Twenty donors' levels were 0.13 eV from measured ones on average, but the eight deeper than 0.1 eV were 0.3 off and the worst 1.2; those tests had no larger supercell and no relaxation in the hybrid."}, "notes": ["Only the nearest neighbours are listed, so longer bonds may be left out. An element's sites are numbered in the order in which the structure lists them.", "The remaining notes are on the crystal's structure and ground state.", "The measured crystal that matches it was made under high pressure, and may be only metastable at normal pressure.", "The gap in r²SCAN is typically 20 to 30% too narrow, by our tests."], "caution": "Some of these results are doubtful; see the notes after them.", "structure": {"cell": {"a": 14.374, "b": 5.404, "c": 5.228}, "sites": [["Ca", "8c", 0.1074, 0.0245, 0], ["Al", "4a", 0, 0, 0.4936], ["Al", "4b", 0.25, 0.5744, 0.0427], ["O", "4b", 0.25, 0.6365, 0.3791], ["O", "8c", 0.0104, 0.7477, 0.2447], ["O", "8c", 0.1412, 0.0562, 0.4792]], "relaxed_in": "r²SCAN", "starting_structure": "a measured one from the Crystallography Open Database"}, "values": {"host_band_gap_eV": 5.36, "stable_charges": null, "transition_levels": [{"charges": "+1/-1", "above_valence_band_eV": null, "below_conduction_band_eV": null}]}, "ground_state": {"method": "r²SCAN", "program": "our DFT code", "energy_above_hull_meV_per_atom": 0, "magnetic_order": "none"}, "notes_on_the_results": {"notes": ["Charges from +1 to −1 were calculated, in a supercell of 90 atoms whose images lie 11.0 Å apart. There, at one mean-value k-point, away from Γ, VASP relaxed 39 defect structures with PBEsol, and then, with r²SCAN, the best at each charge that the defect held. A relaxation stops, often at its first step in the second functional, once it is predicted to gain under 4 meV more in the first or 8 meV in the second, and that gain is counted. One that runs out of steps may have up to 50 meV left. The size correction (after Kumagai and Oba) uses a static permittivity of 9.8 to 14.3 by axis. Each of three sites of O had its own search through the charges. The numbers here are for the site O2, on which the defect costs least in PBEsol at a charge of +1.", "VASP then relaxed the perfect cell and three of the defect's structures in HSE06, on the same lattice. The perfect cell's atoms moved by up to 0.01 Å, which gained 0.01 eV, and the defect's structures were given the same moves beforehand. The valence-band top is the perfect cell's highest level, moved by r²SCAN's step from its k-point to the true top. The gap of 5.36 eV is HSE06's by our DFT code on r²SCAN's structure, plus the 0.06 eV by which relaxing widened it at the cell's k-point.", "The study in r²SCAN has these doubts. At a charge of −1, but for the move of the conduction-band bottom to HSE06's, electrons are bound hardly more deeply than in the perfect crystal, if at all, and may lie on the host. So that charge isn't counted. Whether a charge more negative than 0 is stable isn't known, since that turns on an energy that this method can't give. The hybrid started only from its structures, so a level beside a charge of −1 isn't settled here either.", "With r²SCAN, VASP also relaxed the states that are stable or nearly so in a larger supercell, of 216 atoms whose images lie 14.4 Å apart, and corrected them likewise. That changed their energies by 0.00 eV at +1 and +0.14 eV at −1. HSE06 wasn't run in that cell, and its energies at those charges are given the same changes.", "As the Fermi level rises through the gap, the defect's charge seems to go from +1 to −1. (+1/−1) isn't settled: at a charge of 0, the search for a trapped electron found only one that has at most a quarter of its orbital on any one atom, and whose depth this method can't give. Such a carrier can still be a small polaron that one atom shares with its neighbours. By r²SCAN or r²SCAN+rVV10, with the self-interaction taken out, most that we examined had over two thirds of their orbital on seven atoms. Whatever that state's energy, the charges +1 and −1 cross 4.91 eV above the valence-band top and 0.45 eV below the conduction-band bottom, so the donor level is at least that deep. The charge of −1 may not be stable at all, since the state at a charge of 0 may lie lower.", "Counting from the valence-band top, the study from r²SCAN's energies, in HSE06's gap of 5.30 eV on r²SCAN's structure, has (+1/−1) unsettled at 4.87 eV. Not all of that study's levels are settled.", "At a charge of +1, it has 2 Al at 1.99 to 2.03 Å and 4 Ca at 2.47 to 2.57 Å, where O had 2 Al at 1.89 Å and 4 Ca at 2.41 to 2.47 Å. At a charge of −1, it has 2 Al at 2.01 to 2.05 Å and 4 Ca at 2.44 to 2.65 Å, where O had 2 Al at 1.89 Å and 4 Ca at 2.41 to 2.47 Å.", "The defect's own relaxation in HSE06 gained 0.01 eV at +1 and 0.01 eV at −1.", "The levels on the other sites are only for information, and are from r²SCAN's energies in the first supercell, counted from HSE06's valence-band top. On O3 it costs 0.11 eV more in mid-gap, and has (+1/−1) unsettled at 4.38 eV. On O1 it costs 1.27 eV more in mid-gap, and has (+1/−1) unsettled at 3.70 eV. So a lower state on another site may have been missed.", "These further numbers aren't settled. A state at a charge of 0 isn't counted, since a carrier is held only weakly or loosely, and a distortion that wasn't calculated might trap it. If it is counted, then by HSE06's own states, at +1, 0 and −1, the metastable (+1/0) lies 0.41 eV below the conduction-band bottom, and the uncounted state at a charge of 0 misses being stable by 0.04 eV.", "HSE06 often makes so wide a gap too narrow, by a few tenths of an eV or, in the widest, by over 2 eV, so levels may lie further from one edge or both than is given, and one just inside the true gap may be missed."]}, "run_times": {"this_property": ["Our DFT code, r²SCAN single point (18 atoms, 72 k-points): 12 s on 4 vCPUs (AMD EPYC).", "Our DFT code, HSE06 single point with band energies (18 atoms, 32 k-points, bands at 2 k-points): 44 s on 16 vCPUs (AMD EPYC).", "Our DFT code, r²SCAN single point with band energies (18 atoms, 128 k-points, bands at 4 k-points): 16 s on 4 vCPUs (AMD EPYC).", "Our DFT code, r²SCAN DFPT Γ-point phonons, permittivity and Born charges with their ground state (18 atoms, 72 k-points, further k-points of its own for the field's response): 36 s on 16 vCPUs (AMD EPYC).", "pydefect, finite-size charge corrections, 53 runs: 2 to 5 s each on 4 vCPUs (AMD EPYC), summing to 2.3 min.", "Its runs, timed or not, include those on the perfect crystal, and the semilocal search for the defect's structures."]}}